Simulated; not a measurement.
{"formula": "AgScTe2", "space_group": "P-4m2", "property": "band gap", "method": {"name": "HSE06, without phonons or spin–orbit coupling, but for the values that name the coupling", "program": "dft", "known_error": "In our tests on 80 compounds of Cu or Ag, HSE06 missed the measured gap by 0.35 eV on average, and was usually too narrow."}, "notes": ["The change that spin–orbit coupling makes to the gap is from HSE06 made self-consistent with it."], "caution": "The crystal's structure or ground state is in some doubt; see the notes after the results.", "values": {"band_gap_eV": 2.03, "gap_type": "indirect", "valence_top_at": "R", "conduction_bottom_at": "M", "least_direct_gap_eV": 2.56, "least_direct_gap_at": "Γ", "band_gap_with_spin_orbit_eV": 1.86, "least_direct_gap_with_spin_orbit_eV": 2.39}, "structure": {"cell": {"a": 4.544, "c": 6.036}, "sites": [["Ag", "1a", 0, 0, 0], ["Sc", "1b", 0.5, 0.5, 0], ["Te", "2g", 0, 0.5, 0.2759]], "relaxed_in": "r²SCAN+rVV10", "starting_structure": "a calculated one from the Alexandria database"}, "ground_state": {"method": "r²SCAN+rVV10", "program": "dft", "energy_above_hull_meV_per_atom": 101, "band_gap_eV": 1.56, "band_gap_with_spin_orbit_eV": 1.4, "magnetic_order": "none"}, "notes_on_the_results": {"notes": ["The remaining notes are on the crystal's structure and ground state.", "Another structure of this formula, one built by analogy with a form of AgScSe₂, in space group P-3m1, lies 97 meV per atom below the crystal."]}, "run_times": {"this_property": ["HSE06 single point with band energies, 2 runs (4 atoms): 10 s (32 k-points, bands at 1 k-point) and 14 s (72 k-points, bands at 3 k-points) on 16 vCPUs.", "HSE06+SOC single point with band energies (4 atoms, 32 k-points, bands at 1 k-point): 35 s on 16 vCPUs (AMD EPYC).", "Together these used 16 vCPU-minutes."]}}